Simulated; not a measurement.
{"formula": "Nb4SiB", "space_group": "P4/mcc", "property": "relaxed structure and formation energy", "method": {"name": "r²SCAN", "program": "dft", "known_error": "On alloys and other crystals with few anions or none in our tests, it missed measured formation enthalpies by 0.05 eV per atom and volumes by 1.5% on average. Its competing phases and elements may have used any of our builds. Put on one zero, their energies agreed within 0.13 meV per atom in nine of ten, but about one magnetic run in fifty ended in another state."}, "notes": ["A learned potential took the relaxation's first steps, and DFT finished it. No distortion of lower symmetry was looked for, except any that an order of spins or orbitals brings, so the crystal may be unstable against one.", "The hull is built from a list of measured and predicted phases of these elements, in the same method. Most of those were relaxed by a learned potential and then loosely by DFT, which in a few left the potential's cell as it was.", "In our tests the cohesive energies of 22 transition metals missed by 0.4 eV per atom on average, and a compound carries its elements' errors in proportion.", "The states at the Fermi level are averaged over about 0.1 eV.", "The formation energy is relative to bcc Nb, diamond Si and α-rhombohedral B.", "Our list of phases has no other structure of this formula, so none was compared."], "values": {"formation_energy_eV_per_atom": -0.607, "energy_above_hull_meV_per_atom": 42, "cohesive_energy_eV_per_atom": 6.7, "band_gap_eV": 0.0, "states_at_fermi_level_per_eV_per_atom": 0.44, "unenhanced_sommerfeld_coefficient_mJ_per_K2_per_mol_of_atoms": 1.05, "density_g_per_cm3": 7.58, "volume_Å3_per_atom": 14.99, "magnetic_order": "none", "dimensions_of_bonding": 3, "is_polar": false, "nearest_neighbours_Å": {"Nb–B": 2.45, "Si–Si": 2.51}, "neighbours": {"Nb": "2 B at 2.45 Å, 2 Si at 2.68 Å and 11 Nb at 2.80 to 3.35 Å", "Si": "2 Si at 2.51 Å and 8 Nb at 2.68 Å", "B": "8 Nb at 2.45 Å [BNb₈ square antiprism]"}, "lowest_mixture_of_other_formulas": [{"formula": "Nb5SiB2", "space_group": "I4/mcm", "share_of_atoms": 0.667, "formation_energy_eV_per_atom": -0.727, "structure_is_from": "the Materials Project"}, {"formula": "Nb5Si3", "space_group": "I4/mcm", "share_of_atoms": 0.222, "formation_energy_eV_per_atom": -0.738, "structure_is_from": "the Materials Project"}, {"formula": "Nb", "share_of_atoms": 0.111}], "energy_above_that_mixture_meV_per_atom": 42}, "structure": {"cell": {"a": 5.987, "c": 5.019}, "sites": [["Nb", "8m", 0.1811, 0.3516, 0], ["Si", "2a", 0, 0, 0.25], ["B", "2c", 0.5, 0.5, 0.25]], "relaxed_in": "r²SCAN", "before_relaxation": {"source": "a calculated one from the Alexandria database", "space_group": "P4/mcc", "cell": {"a": 6.015, "c": 5.044}, "sites": [["Nb", "8m", 0.1813, 0.3515, 0], ["Si", "2a", 0, 0, 0.25], ["B", "2c", 0.5, 0.5, 0.25]]}}, "notes_on_the_results": {"notes": ["The relaxed crystal is itself among the listed phases, one from Alexandria.", "No lower state came from starting with parallel spins."]}, "run_times": {"relaxation_and_ground_state": ["The learned potential PET-MAD, first guess at the structure, which DFT may not use (12 atoms): 13 s on 4 vCPUs (AMD EPYC).", "r²SCAN single point, 5 runs (12 atoms): from 9 s to 13 s (both of those: 180 k-points, spin-polarised, light settings) on 4 vCPUs (AMD EPYC), summing to 50 s.", "r²SCAN relaxation (12 atoms, 200 k-points, 6 steps): 9 s on 16 vCPUs (AMD EPYC).", "r²SCAN single point with band energies (12 atoms, 250 k-points, bands at 138 k-points): 9 s on 16 vCPUs (AMD EPYC).", "Together these used 9.0 vCPU-minutes."]}}